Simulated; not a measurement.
{"formula": "Hf5Rh4Zn", "space_group": "P4/mmm", "property": "orbital make-up of the electronic states", "method": {"name": "r²SCAN, with Löwdin's projections of the states", "program": "our DFT code", "known_error": "In our tests on 61 crystals, our DFT code and VASP agreed within 0.05 eV on a centre and 1 point on a share nine times in ten, but another choice of orbitals often changes a share by 10 to 60% of itself, and typically moves a centre by 0.1 eV, or by 0.3 for an early metal's d and 0.7 for a metal's p."}, "notes": ["Our DFT code projects the states on free atoms' orbitals, made orthogonal by Löwdin's method, and our own script averages over energy, so counts and shares are approximate.", "A shell's centre is the mean energy of the middle 80% of its filled states, over all its element's atoms, and its marks are the means around their 10% and 90% points. Its count includes its share of the bonds, so a formally empty shell has one too.", "In our tests against measurement (in arXiv:1505.05245 and arXiv:2007.11150), r²SCAN put the d states of Zn and Cd 1.6 to 3.2 eV too high.", "Energies are from the Fermi level, and states are counted down to −12 eV, or −17 for Hf 5d and Zn 3d. A shell may have gaps between its marks, so its centre is a mean and needn't be a level. Weight in a distant band can pull a mark far out, and the centre too.", "Densities of states are of both spins, and are converged to about 5%, except beside narrow peaks and in dips. Those at the Fermi level are averaged over about 0.1 eV, so beside a steep edge they take in its tail.", "The rest of the states lies in shells that aren't named, such as most elements' outer s, or in no orbital, as between the atoms. Most metals' empty p shells aren't projected on, so their neighbours' counts and shares take in part of that weight.", "These states are calculated without spin–orbit coupling, which would split Hf 5d."], "structure": {"cell": {"a": 3.31, "c": 15.788}, "sites": [["Hf", "1a", 0, 0, 0], ["Hf", "2g", 0, 0, 0.1994], ["Hf", "2g", 0, 0, 0.3974], ["Rh", "2h", 0.5, 0.5, 0.0988], ["Rh", "2h", 0.5, 0.5, 0.2982], ["Zn", "1d", 0.5, 0.5, 0.5]], "relaxed_in": "r²SCAN", "starting_structure": "a calculated one from the Alexandria database"}, "values": {"filled_shells": {"Hf 5d": {"electrons_per_atom": 3.0, "centre_eV": -3.03, "lower_mark_eV": -5.2, "upper_mark_eV": -0.5}, "Rh 4d": {"electrons_per_atom": 8.3, "centre_eV": -3.43, "lower_mark_eV": -4.8, "upper_mark_eV": -1.7}, "Zn 3d": {"electrons_per_atom": 9.9, "centre_eV": -7.65, "lower_mark_eV": -7.8, "upper_mark_eV": -7.5}}, "states_at_the_fermi_level_per_eV_per_atom": 0.67, "mean_states_per_eV_per_atom_in_ranges_from_the_fermi_level": {"−1.5 to 0 eV": 0.5, "−0.3 to 0 eV": 0.62, "0 to 0.3 eV": 0.76, "0 to 1.5 eV": 1.02}, "shares_at_the_fermi_level_percent": {"Hf 5d": 52, "Rh 4d": 32, "the rest": 16}, "states_at_the_fermi_level_per_eV_per_atom_of_its_element": {"Hf 5d": 0.7, "Rh 4d": 0.54, "Zn 3d": 0.011}}, "ground_state": {"method": "r²SCAN", "program": "our DFT code", "energy_above_hull_meV_per_atom": 52, "magnetic_order": "none"}, "notes_on_the_results": {"notes": ["Within 1.5 eV of the Fermi level the density of states, per eV and atom and averaged over about 0.1 eV, is highest (1.20) at the upper end of that range. Within 1.5 eV of the Fermi level it is lowest (0.32) at −1.05 eV."]}, "run_times": {"this_property": ["Our DFT code, r²SCAN single point with density of states (10 atoms, 363 k-points, 2,000-point k-mesh for the density of states): 29 s on 16 vCPUs (AMD EPYC)."]}}